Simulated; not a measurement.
{"formula": "Rb2ThF6", "space_group": "P-62m", "property": "point defect", "of": {"defect": "Pr on Th's site"}, "method": {"name": "HSE06 supercell at one k-point, with the atoms held where r²SCAN left them after a search in PBEsol, and corrected for its size, with the 4f electrons of Pr held in the core, as many as Pr³⁺ has", "program": "VASP 6.6.1, with our DFT code for the band gap and the permittivities, and pydefect 0.10.1 for the correction", "known_error": "This sort of defect wasn't checked systematically, but donors' levels deeper than 0.1 eV were 0.3 eV from measured ones on average, and anion vacancies' 0.5 eV; any level at which the 4f shell of Pr gains or loses an electron is missing, and so is any charge that needs one; it binds localised holes less deeply than our study in r²SCAN, by up to 2 eV in the widest gaps."}, "notes": ["Charges from +3 to −1 were calculated, in a supercell of 54 atoms whose images lie 10.3 Å apart. There, at one mean-value k-point, away from Γ, VASP relaxed 17 defect structures with PBEsol, and then, with r²SCAN, the best at each charge that the defect held. A relaxation stops, often at its first step in the second functional, once it is predicted to gain under 4 meV more in the first or 8 meV in the second, and that gain is counted. One that runs out of steps may have up to 50 meV left. The size correction (after Kumagai and Oba) uses a static permittivity of 5.9 to 11.5 by axis.", "Only the nearest neighbours are listed, so longer bonds may be left out.", "The remaining notes are on the crystal's structure and ground state.", "The gap of a halide in r²SCAN is typically 25 to 35% too narrow, by our tests."], "caution": "Some of these results are doubtful; see the notes after them.", "structure": {"cell": {"a": 6.854, "c": 3.837}, "sites": [["Rb", "2c", "1/3", "2/3", 0], ["Th", "1b", 0, 0, 0.5], ["F", "3f", 0.2201, 0, 0], ["F", "3g", 0.6657, 0, 0.5]], "relaxed_in": "r²SCAN", "starting_structure": "a measured one from the Crystallography Open Database"}, "values": {"host_band_gap_eV": 8.72, "stable_charges": [0, -1], "further_charges_may_be_stable": true, "transition_levels": [{"charges": "0/-1", "above_valence_band_eV": 1.43, "below_conduction_band_eV": 7.29}]}, "ground_state": {"method": "r²SCAN", "program": "our DFT code", "energy_above_hull_meV_per_atom": 0, "magnetic_order": "none"}, "notes_on_the_results": {"notes": ["VASP then ran HSE06 on two of the defect's structures and on the perfect cell, with the atoms held. Those are the states that were stable in r²SCAN or might become so, and the hybrid hasn't tested any other charge. The valence-band top is the perfect cell's highest level, moved by r²SCAN's step from its k-point to the true top, and the gap of 8.7 eV is HSE06's by our DFT code. These values leave out spin–orbit coupling, which narrows the ground state's gap by 0.04 eV.", "As the Fermi level rises through the gap, the defect's charge goes from 0 to −1. (0/−1) lies 1.43 eV above the valence-band top and 7.29 eV below the conduction-band bottom. No positive state was found to be stable in the gap (but no starting structure put a second hole into the first one's distortion).", "Counting from the valence-band top, the study from r²SCAN's energies, in the same gap, has (0/−1) at 2.71 eV. That study's energy at a charge of 0 isn't plain r²SCAN's, whose self-interaction tends to spread a carrier. The trapped hole's energy is taken from its orbital, as calculated in the same structure without that carrier.", "At a charge of −1, it has 9 F at 2.35 to 2.51 Å, where Th had 9 F at 2.29 to 2.44 Å. At a charge of 0, with one unpaired electron and 97% of the atoms' spin on two F, it has 9 F at 2.31 to 2.54 Å, where Th had 9 F at 2.29 to 2.44 Å, and lies 0.3 Å off the site.", "With self-interaction taken out, the study in r²SCAN traps a hole 2.71 eV from the valence-band top, at a charge of 0. Methods can differ by half an eV or more on such a carrier, even on one structure.", "The 4f electrons of Pr are held in the core, so any band edge, level or trapping that they would bring is left out. Much of the conduction-band bottom lies on Th, whose 5f levels r²SCAN misplaces, so the defect's levels are less sure than usual.", "HSE06 often makes so wide a gap too narrow, by a few tenths of an eV or, in the widest, by over 2 eV, so levels may lie further from one edge or both than is given, and one just inside the true gap may be missed."]}, "run_times": {"this_property": ["Our DFT code, r²SCAN single point (9 atoms, 96 k-points): 7 s on 4 vCPUs (AMD EPYC).", "Our DFT code, HSE06 single point with band energies (9 atoms, 45 k-points, bands at 3 k-points): 20 s on 16 vCPUs (AMD EPYC).", "Our DFT code, r²SCAN single point with band energies (9 atoms, 200 k-points, bands at 4 k-points): 10 s on 4 vCPUs (AMD EPYC).", "Our DFT code, r²SCAN DFPT Γ-point phonons, permittivity and Born charges with their ground state (9 atoms, 96 k-points, further k-points of its own for the field's response): 19 s on 16 vCPUs (AMD EPYC).", "pydefect, finite-size charge corrections, 27 runs: 1 to 4 s each on 4 vCPUs, summing to 55 s.", "Its runs, timed or not, include those on the perfect crystal, and the semilocal search for the defect's structures."]}}